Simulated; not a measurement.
{"formula": "Rh5B2", "space_group": "C2/c", "property": "orbital make-up of the electronic states", "method": {"name": "r²SCAN, with Löwdin's projections of the states", "program": "our DFT code", "known_error": "In our tests on 61 crystals, our DFT code and VASP agreed within 0.05 eV on a centre and 1 point on a share nine times in ten, but another choice of orbitals often changes a share by 10 to 60% of itself, and typically moves a centre by 0.1 eV, or by 0.3 for an early metal's d and 0.7 for a metal's p."}, "notes": ["Our DFT code projects the states on free atoms' orbitals, made orthogonal by Löwdin's method, and our own script averages over energy, so counts and shares are approximate.", "A shell's centre is the mean energy of the middle 80% of its filled states, over all its element's atoms, and its marks are the means around their 10% and 90% points. Its count includes its share of the bonds, so a formally empty shell has one too.", "Energies are from the Fermi level, and states are counted down to −12 eV, or −17 for B 2p. A shell may have gaps between its marks, so its centre is a mean and needn't be a level. Weight in a distant band can pull a mark far out, and the centre too.", "Densities of states are of both spins, and are converged to about 5%, except beside narrow peaks and in dips. Those at the Fermi level are averaged over about 0.1 eV, so beside a steep edge they take in its tail.", "The rest of the states lies in shells that aren't named, such as most elements' outer s, or in no orbital, as between the atoms. Most metals' empty p shells aren't projected on, so their neighbours' counts and shares take in part of that weight."], "values": {"filled_shells": {"Rh 4d": {"electrons_per_atom": 8.1, "centre_eV": -3.0, "lower_mark_eV": -5.8, "upper_mark_eV": -0.6}, "B 2p": {"electrons_per_atom": 2.4, "centre_eV": -4.75, "lower_mark_eV": -6.6, "upper_mark_eV": -1.8}}, "states_at_the_fermi_level_per_eV_per_atom": 0.98, "mean_states_per_eV_per_atom_in_ranges_from_the_fermi_level": {"−1.5 to 0 eV": 1.08, "−0.3 to 0 eV": 1.06, "0 to 0.3 eV": 0.98, "0 to 1.5 eV": 0.55}, "shares_at_the_fermi_level_percent": {"Rh 4d": 94, "B 2p": 3, "the rest": 4}, "states_at_the_fermi_level_per_eV_per_atom_of_its_element": {"Rh 4d": 1.28, "B 2p": 0.095}}, "structure": {"cell": {"a": 12.402, "b": 4.891, "c": 5.424, "beta": 97.07}, "sites": [["Rh", "4e", 0, 0.0784, 0.25], ["Rh", "8f", 0.0952, 0.4, 0.9181], ["Rh", "8f", 0.2171, 0.0626, 0.3113], ["B", "8f", 0.1115, 0.1992, 0.5743]], "relaxed_in": "r²SCAN", "starting_structure": "a calculated one from the Alexandria database"}, "ground_state": {"method": "r²SCAN", "program": "our DFT code", "energy_above_hull_meV_per_atom": 36, "magnetic_order": "none"}, "notes_on_the_results": {"notes": ["Within 1.5 eV of the Fermi level the density of states, per eV and atom and averaged over about 0.1 eV, is highest (1.23) at −0.55 eV. Within 1.5 eV of the Fermi level it is lowest (0.26) at +1.35 eV."]}, "run_times": {"this_property": ["Our DFT code, r²SCAN single point with density of states (14 atoms, 448 k-points, 2,700-point k-mesh for the density of states): 57 s on 16 vCPUs (AMD EPYC)."]}}